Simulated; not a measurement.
{"formula": "Rb2SbB3O8", "space_group": "P2_1/c", "property": "point defect", "of": {"defect": "Be on B's site", "site": ["B", "4e", 0.0989, 0.1666, 0.7073]}, "method": {"name": "r²SCAN supercell at one k-point, searched from several starting structures in PBEsol, corrected for its size, and set against HSE06's band edges", "program": "VASP 6.6.1, with our DFT code for the band edges and the permittivity, and pydefect 0.10.1 for the correction", "known_error": "Twenty-four acceptors' levels were 0.26 eV from measured ones on average, and mostly too deep; formation energies were 0.5 eV off for Schottky and Frenkel pairs, nearly all in halides, and a like calculation of neutral oxygen vacancies was 0.8 eV off."}, "notes": ["Charges from +1 to −1 were calculated, in a supercell of 112 atoms whose images lie 11.5 Å apart. There, at one mean-value k-point, away from Γ, VASP relaxed twelve defect structures with PBEsol, and then, with r²SCAN, the best at each charge that the defect held. A relaxation stops, often at its first step in the second functional, once it is predicted to gain under 4 meV more in the first or 8 meV in the second, and that gain is counted. One that runs out of steps may have up to 50 meV left. The size correction (after Kumagai and Oba) uses a static permittivity of 6.2 to 7.1 by axis. Of three sites it is on the one that is lowest at a charge of −1, by 0.14 and 0.17 eV in PBEsol. Its other charges were started only there, and on another site its levels may differ.", "The remaining notes are on the crystal's structure and ground state.", "The gap in r²SCAN is typically 20 to 30% too narrow, by our tests."], "caution": "Some of these results are doubtful; see the notes after them.", "values": {"host_band_gap_eV": 5.67, "stable_charges": [1, 0, -1], "transition_levels": [{"charges": "+1/0", "above_valence_band_eV": 0.33, "below_conduction_band_eV": 5.35}, {"charges": "0/-1", "above_valence_band_eV": 1.65, "below_conduction_band_eV": 4.02}], "formation_energy_with_fermi_level_at_valence_band_top_eV": {"+1": 1.51, "0": 1.84, "-1": 3.49}, "formation_energy_with_fermi_level_in_mid_gap_eV": 0.65, "growth_for_these_energies": {"favours_the_defect": "most", "chemical_potentials_from_elements_at_0_K_eV": {"Be": -4.86, "B": -5.23}, "in_equilibrium_with": ["O₂ gas at 1000 K and 1 bar", "solid BeO from the Materials Project", "solid RbBO₂ from the Materials Project", "solid RbSbO₃ (structure by analogy)"]}, "unpaired_electrons": {"+1": 0, "0": 1, "-1": 0}, "capture_of_a_carrier": {"charge_before": 0, "captures": "electron", "zero_phonon_line_eV": 4.02, "relaxation_energy_eV": 1.52, "mean_phonon_energy_meV": 87, "huang_rhys_factor": 17.5, "classical_barrier_to_nonradiative_capture_eV": 1.03, "emission_peak_if_radiative_eV": 2.5, "emission_width_at_300_K_eV": 0.89}}, "structure": {"cell": {"a": 5.97, "b": 11.368, "c": 11.376, "beta": 103.67}, "sites": [["Rb", "4e", 0.2103, 0.0995, 0.416], ["Rb", "4e", 0.2504, 0.0977, 0.0175], ["Sb", "4e", 0.3695, 0.6902, 0.7193], ["B", "4e", 0.0989, 0.1666, 0.7073], ["B", "4e", 0.2423, 0.7405, 0.4468], ["B", "4e", 0.3332, 0.5237, 0.2046], ["O", "4e", 0.0155, 0.736, 0.9015], ["O", "4e", 0.0479, 0.6526, 0.7068], ["O", "4e", 0.1507, 0.0499, 0.6631], ["O", "4e", 0.2907, 0.641, 0.1806], ["O", "4e", 0.3094, 0.2276, 0.7701], ["O", "4e", 0.3078, 0.6614, 0.5416], ["O", "4e", 0.4159, 0.7153, 0.8979], ["O", "4e", 0.4506, 0.5175, 0.7403]], "relaxed_in": "r²SCAN", "starting_structure": "a measured one from the Crystallography Open Database"}, "ground_state": {"method": "r²SCAN", "program": "our DFT code", "energy_above_hull_meV_per_atom": 0, "magnetic_order": "none"}, "notes_on_the_results": {"notes": ["Aligned by the mean electrostatic potential, HSE06's valence-band top lies 0.85 eV below r²SCAN's, and its conduction-band bottom 0.36 eV above r²SCAN's, whose gap is 4.46 eV with the supercell's settings. These values leave out spin–orbit coupling, which hardly changes the ground state's gap. Unless it is said below, a deep level stays put while those edges move, so its depth changes by that edge's shift.", "At a charge of −1, it has 4 O at 1.61 Å, where B had 4 O at 1.46 to 1.49 Å. At a charge of 0, with one unpaired electron and 87% of the atoms' spin on two O, it has 4 O at 1.55 to 1.63 Å, where B had 4 O at 1.46 to 1.49 Å. At a charge of +1, it has 4 O at 1.52 to 1.69 Å, where B had 4 O at 1.46 to 1.49 Å, and lies 0.4 Å off the site, and one O atom has moved 0.9 Å off its site, and two O have formed a bond of 1.52 Å.", "At a charge of 0 the defect can capture an electron from the conduction-band bottom, which frees 4.02 eV. The atoms then move, by 3.7 amu^½ Å in mass-weighted distance, and give 1.52 eV to phonons, so the emission peaks at 2.50 eV. Of that relaxation, 0.35 eV is the correction for the cell's size, mostly for the ions' polarisation beyond it. The motion and its forces are only those within the cell. By the forces that set off that motion, the phonons' mean energy is 87 meV, and so the Huang–Rhys factor is 18. That makes the band 0.86 eV wide at half its height in the cold, and 0.89 eV at 300 K. The two states' parabolas cross 1.0 eV up, which is the classical barrier to capture without light. Any error in HSE06's gap passes into these energies. Stiff modes rule the phonons' mean energy, so the Huang–Rhys factor is a lower bound. The electron is taken from its band's edge, though by this method it first traps itself in this crystal, by 1.15 eV, which would lower the zero-phonon line by as much. In our tests in GaN, this method's emission peaks were 0.15 to 0.9 eV too low.", "At a charge of +1 at least one starting structure didn't settle, or rearranged the whole cell, and is left out.", "O₂ is taken as no richer than at 1000 K and 1 bar, and all else is at 0 K. With the Fermi level less than 2.18 eV below the conduction-band bottom its energy is below zero, so it would form until it had pushed the Fermi level back.", "The level (+1/0) lies inside r²SCAN's own valence band, and would leave the gap if it moved with that edge to HSE06's. By this method, the last hole at a charge of +1 is bound hardly more deeply, if at all, than one that traps itself in the perfect crystal, which gains 1.07 eV with its self-interaction avoided. So it may belong or pass to the host, and that charge may not be stable. This Be has no valence electron left to give once the defect's charge is −1, so at +1 the further holes are on the host's atoms. Only the nearest neighbours are listed, so longer bonds may be left out. HSE06 often makes so wide a gap too narrow, by a few tenths of an eV or, in the widest, by over 2 eV, so levels may lie further from one edge or both than is given, and one just inside the true gap may be missed. The edges' error also passes into the formation energies of charged states, and of those with a shallow or localised carrier."]}, "run_times": {"this_property": ["Our DFT code, r²SCAN single point (56 atoms, 16 k-points): 12 s on 16 vCPUs (Intel Xeon).", "Our DFT code, HSE06 single point with band energies (56 atoms, 8 k-points, bands at 1 k-point): 4.4 min on 32 vCPUs (Intel Xeon).", "Our DFT code, r²SCAN single point with band energies (56 atoms, 36 k-points, bands at 4 k-points): 16 s on 16 vCPUs (Intel Xeon).", "Our DFT code, r²SCAN DFPT Γ-point phonons, permittivity and Born charges with their ground state (56 atoms, 16 k-points, further k-points of its own for the field's response): 2.1 min on 16 vCPUs (AMD EPYC).", "pydefect, finite-size charge corrections, 12 runs: 2 to 4 s each on 4 vCPUs, summing to 30 s.", "Its runs, timed or not, include those on the perfect crystal, and any on an element, but not those behind its hull of competing phases."]}}